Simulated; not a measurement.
{"formula": "Cs3NaSb2", "space_group": "C2/c", "property": "relaxed structure and formation energy", "method": {"name": "r²SCAN+rVV10", "program": "dft"}, "notes": ["A learned potential took the relaxation's first steps, and DFT finished it. No distortion of lower symmetry was looked for, except any that an order of spins or orbitals brings, so the crystal may be unstable against one.", "The values with spin–orbit coupling rest on a further run, with no atom moved. All the others leave it out.", "The hull is built from a list of measured and predicted phases of these elements, in the same method. Most of those were relaxed by a learned potential and then loosely by DFT, which in a few left the potential's cell as it was.", "A label such as Cs1 counts that element's sites, in the structure's order.", "The formation energy is relative to bcc Cs, bcc Na and rhombohedral Sb.", "Our list of phases has no other structure of this formula, so none was compared.", "Without spin–orbit coupling, a narrow gap in r²SCAN+rVV10 of a compound of Sb, Te, Hg or Tl can be too wide as well as too narrow."], "caution": "Some of these results are doubtful; see the notes after them.", "values": {"formation_energy_eV_per_atom": -0.568, "energy_above_hull_meV_per_atom": 38, "cohesive_energy_eV_per_atom": 2.08, "band_gap_eV": 0.69, "gap_is_direct": false, "least_direct_gap_eV": 0.99, "density_g_per_cm3": 4.34, "volume_Å3_per_atom": 42.39, "magnetic_order": "none", "formation_energy_with_spin_orbit_eV_per_atom": -0.57, "band_gap_with_spin_orbit_eV": 0.62, "least_direct_gap_with_spin_orbit_eV": 0.91, "dimensions_of_bonding": 3, "is_polar": false, "nearest_neighbours_Å": {"Sb–Sb": 2.95, "Na–Sb": 3.2, "Cs–Cs": 3.61, "Cs–Sb": 3.78}, "neighbours": {"Cs1": "4 Cs (2 at 3.61 and 2 at 4.15 Å), 4 Na (2 at 3.75 and 2 at 4.33 Å) and 4 Sb (2 at 3.78 and 2 at 3.90 Å)", "Cs2": "5 Sb at 3.84 to 4.17 Å, 8 Cs at 4.03 to 4.74 Å and 1 Na at 4.03 Å", "Na": "4 Sb (2 at 3.20 and 2 at 3.37 Å), 2 Na at 3.73 Å and 6 Cs (2 at 3.75, 2 at 4.03 and 2 at 4.33 Å)", "Sb": "1 Sb at 2.95 Å, 2 Na at 3.20 and 3.37 Å and 7 Cs at 3.78 to 4.17 Å"}, "lowest_mixture_of_other_formulas": [{"formula": "Cs2Sb", "space_group": "Pnma", "share_of_atoms": 0.611, "formation_energy_eV_per_atom": -0.616, "structure_is_from": "the Materials Project"}, {"formula": "Na3Sb", "space_group": "P6_3/mmc", "share_of_atoms": 0.222, "formation_energy_eV_per_atom": -0.56, "structure_is_from": "the Materials Project"}, {"formula": "Cs5Sb4", "space_group": "C2/m", "share_of_atoms": 0.167, "formation_energy_eV_per_atom": -0.626, "structure_is_by_analogy": true}], "energy_above_that_mixture_meV_per_atom": 38}, "structure": {"cell": {"a": 8.624, "b": 20.05, "c": 7.191, "beta": 125.09}, "sites": [["Cs", "4e", 0, 0.0069, 0.25], ["Cs", "8f", 0.2012, 0.1881, 0.1897], ["Na", "4e", 0, 0.5247, 0.25], ["Sb", "8f", 0.1551, 0.3834, 0.219]], "relaxed_in": "r²SCAN+rVV10", "before_relaxation": {"source": "a calculated one from the Alexandria database", "space_group": "C2/c", "cell": {"a": 8.876, "b": 20.43, "c": 7.388, "beta": 125.66}, "sites": [["Cs", "4e", 0, 0.0033, 0.25], ["Cs", "8f", 0.2099, 0.1875, 0.2], ["Na", "4e", 0, 0.524, 0.25], ["Sb", "8f", 0.1559, 0.3839, 0.2242]]}}, "notes_on_the_results": {"notes": ["With a gap as narrow as this crystal's, r²SCAN+rVV10 can put the wrong valley lowest, as it does in Ge.", "The relaxed crystal is itself among the listed phases, one from Alexandria.", "No moments survive from a start with parallel spins.", "The band gap is indirect, from a point near k = (0.07, 0, −0.32) to a point near k = (0.41, 0, −0.23). The least direct gap lies at a point near k = (0.46, 0, −0.28). Here k is in the reciprocal axes of the conventional cell."], "on_the_method": {"known_error": "On compounds with a large volume per atom in our tests, it missed measured formation enthalpies by 0.06 eV per atom and volumes by 1.7% on average. Its competing phases and elements may have used any of our builds. Put on one zero, their energies agreed within 0.13 meV per atom in nine of ten, but about one magnetic run in fifty ended in another state."}}, "run_times": {"relaxation_and_ground_state": ["The learned potential PET-MAD, first guess at the structure, which DFT may not use (12 atoms): 12 s on 4 vCPUs (AMD EPYC).", "r²SCAN+rVV10 single point, 2 runs (12 atoms): 16 s (24 k-points) and 21 s (20 k-points, spin-polarised) on 4 vCPUs (Intel Xeon).", "r²SCAN+rVV10 relaxation, 2 runs (12 atoms): 10 s (90 k-points, 2 steps) and 13 s (40 k-points, 7 steps) on 16 vCPUs (Intel Xeon).", "r²SCAN+rVV10 single point with band energies, 3 runs (12 atoms, 48 k-points): from 13 s (bands at 44 k-points) to 22 s (bands at 96 k-points) on 16 vCPUs (Intel Xeon), summing to 49 s.", "r²SCAN+rVV10+SOC single point with band energies (12 atoms, 24 k-points, bands at 15 k-points): 24 s on 16 vCPUs (Intel Xeon).", "Together these used 29 vCPU-minutes."]}}